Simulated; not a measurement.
{"formula": "Sr2SeS", "space_group": "R3m", "property": "spin–orbit splittings at the band edges", "method": {"name": "r²SCAN with spin–orbit coupling", "program": "dft", "known_error": "In our tests on 11 semiconductors with no atom heavier than tellurium, r²SCAN's split-off energies were typically 5% under the measured ones (in Carrier and Wei, arXiv:cond-mat/0403409), while its gaps are usually too narrow, and its spin splittings have had only one test against measurement (Sakano et al., arXiv:1205.3005)."}, "notes": ["The bands, and so the gap, were made self-consistent with spin–orbit coupling, with no atom moved.", "Coordinates of k are in the reciprocal axes of the conventional cell.", "The remaining notes are on the crystal's structure and ground state.", "The gap in r²SCAN+rVV10 is typically 20 to 30% too narrow, by our tests."], "caution": "The crystal's structure or ground state is in some doubt; see the notes after the results.", "structure": {"cell": {"a": 4.248, "c": 22.243}, "sites": [["Sr", "3a", 0, 0, 0], ["Sr", "3a", 0, 0, 0.1742], ["Se", "3a", 0, 0, 0.4191], ["S", "3a", 0, 0, 0.5884]], "relaxed_in": "r²SCAN+rVV10", "starting_structure": "a calculated one from the Alexandria database"}, "values": {"r²SCAN_gap_without_the_coupling_eV": 2.78, "r²SCAN_gap_with_the_coupling_eV": 2.67, "valence_top_at": "zone-boundary point k = (0, 0, 1.5)", "conduction_bottom_at": "zone-boundary point k = (0, 0.5, 1)", "valence_spin_splitting_meV": 0, "valence_spin_splitting_coefficient_α_eV_Å": "under 0.05", "conduction_spin_splitting_meV": 0, "conduction_spin_splitting_coefficient_α_eV_Å": "under 0.05"}, "ground_state": {"method": "r²SCAN+rVV10", "program": "dft", "energy_above_hull_meV_per_atom": 101, "magnetic_order": "none"}, "notes_on_the_results": {"notes": ["Without the coupling, neither edge is a threefold level that lies clear of the other bands, so no split-off energy is given.", "Spins at the valence edge: the band's two branches lie within 1 meV of each other. Near the zone-boundary point k = (0, 0, 1.5) they have no splitting that is linear in k, or one with a coefficient under 0.05 eV Å.", "Spins at the conduction edge: the band's two branches lie within 1 meV of each other. Near the zone-boundary point k = (0, 0.5, 1) they have no splitting that is linear in k, or one with a coefficient under 0.05 eV Å. The fit gives about 0.030, which is too small to be resolved here.", "The remaining notes are on the crystal's structure and ground state.", "Another structure of this formula, one from the Materials Project in space group R-3m, lies 95 meV per atom below the crystal."]}, "run_times": {"this_property": ["r²SCAN single point, 2 runs (4 atoms): 7 s (81 k-points) and 14 s (392 k-points) on 4 vCPUs (Intel Xeon).", "r²SCAN single point with band energies, 2 runs (4 atoms, 81 k-points): 10 s (bands at 15 k-points) and 12 s (bands at 68 k-points) on 4 vCPUs (Intel Xeon).", "r²SCAN+SOC single point with band energies (4 atoms, 81 k-points, with a search for the band edges over many further k-points): 9 s on 16 vCPUs (Intel Xeon).", "Together these used 5.3 vCPU-minutes."]}}